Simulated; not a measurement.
{"formula": "C14H12O3", "space_group": "P-1", "property": "Bader charges", "method": {"name": "r²SCAN+rVV10, with Bader's analysis of the density", "program": "our DFT code", "known_error": "In our tests on over 100 crystals, our DFT code's and VASP's mean charges of an element differed by 0.01 e in the median, and by about 0.3 e at most, in perchlorates, where our DFT code's match a calculation with all the electrons."}, "notes": ["Sites are numbered by element in the order of the structure's list, and are given only where an element's atoms differ by 0.05 e or more.", "A Bader charge is not an oxidation state: in a salt it's usually smaller, and in an alloy it also counts how the atoms share the space.", "Our own script averages the atoms' charges, and gives any maximum of the density on a bond between two like atoms of a non-metal or metalloid to those atoms.", "The remaining notes are on the crystal's structure and ground state.", "In a crystal of molecules, the gap in r²SCAN+rVV10 was typically 35 to 45% narrower than by G₀W₀ in our tests."], "caution": "The crystal's structure or ground state is in some doubt; see the notes after the results.", "values": {"mean_charges_e": {"C": 0.17, "H": 0.11, "O": -1.22}, "charges_of_unlike_sites_e": {"C1": 0.01, "C2": -0.02, "C3": -0.03, "C4": 0.51, "C5": 1.65, "C6": -0.04, "C7": -0.02, "C8": -0.04, "C9": -0.02, "C10": -0.02, "C11": -0.05, "C12": 0.45, "C13": -0.01, "C14": -0.01, "H1": 0.09, "H2": 0.05, "H3": 0.06, "H4": 0.03, "H5": 0.03, "H6": 0.11, "H7": 0.1, "H8": 0.03, "H9": 0.07, "H10": 0.03, "H11": 0.66, "H12": 0.06, "O1": -1.18, "O2": -1.25, "O3": -1.23}, "mean_basin_volumes_Å3": {"C": 10.1, "H": 6.2, "O": 15.4}}, "structure": {"cell": {"a": 4.87, "b": 7.726, "c": 14.581, "alpha": 95.73, "beta": 94.38, "gamma": 101.87}, "sites": [["C", "2i", 0.0478, 0.2037, 0.387], ["C", "2i", 0.0944, 0.5193, 0.6384], ["C", "2i", 0.0823, 0.3888, 0.4057], ["C", "2i", 0.1709, 0.8887, 0.68], ["C", "2i", 0.2407, 0.113, 0.4371], ["C", "2i", 0.2265, 0.6356, 0.1472], ["C", "2i", 0.2649, 0.1293, 0.8629], ["C", "2i", 0.3095, 0.6132, 0.704], ["C", "2i", 0.3471, 0.7959, 0.725], ["C", "2i", 0.3045, 0.1957, 0.0361], ["C", "2i", 0.3321, 0.6568, 0.062], ["C", "2i", 0.3716, 0.1528, 0.7784], ["C", "2i", 0.3731, 0.7324, 0.2279], ["C", "2i", 0.4141, 0.2239, 0.9442], ["H", "2i", 0.0686, 0.3766, 0.621], ["H", "2i", 0.0285, 0.5433, 0.1515], ["H", "2i", 0.0641, 0.0386, 0.8646], ["H", "2i", 0.0802, 0.1975, 0.0337], ["H", "2i", 0.2193, 0.5793, -0.0007], ["H", "2i", 0.2517, 0.4599, 0.4565], ["H", "2i", 0.294, 0.7202, 0.2948], ["H", "2i", 0.3288, 0.0661, 0.0557], ["H", "2i", 0.4528, 0.5441, 0.7383], ["H", "2i", 0.4184, 0.2983, 0.0904], ["H", "2i", 0.4396, 0.8517, 0.4741], ["H", "2i", 0.5179, 0.869, 0.7748], ["O", "2i", 0.2128, 0.0691, 0.6973], ["O", "2i", 0.225, 0.9506, 0.4251], ["O", "2i", 0.4344, 0.2206, 0.4963]], "relaxed_in": "r²SCAN+rVV10", "starting_structure": "a measured one from the Crystallography Open Database"}, "ground_state": {"method": "r²SCAN+rVV10", "program": "our DFT code", "energy_above_hull_meV_per_atom": 186, "magnetic_order": "none"}, "notes_on_the_results": {"notes": ["The remaining notes are on the crystal's structure and ground state.", "Its volume ends 8% smaller and its cell's a ends 6% shorter than in the measured structure from which it began. The calculation leaves out thermal and zero-point expansion."]}, "run_times": {"this_property": ["Our DFT code, r²SCAN+rVV10 single point with Bader charges (58 atoms, 84 k-points): 54 s on 16 vCPUs (Intel Xeon)."]}}